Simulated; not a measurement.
{"property": "capture of carriers at a defect's level", "host": "SiGe, ordered as zinc blende (the real alloy is random)", "formula": "SiGe", "space_group": "F-43m", "defect": "Ni on a site of Si", "symbol": "Ni_Si", "level": "(+1/0)", "series": ["Capture at the levels of Ni_Si in SiGe, ordered as zinc blende (the real alloy is random)", "Capture at the (+1/0) level of Ni_Si in SiGe, ordered as zinc blende (the real alloy is random), alone and with a neighbouring defect", "Capture at the (+1/0) level of defects on a site of Si in SiGe, ordered as zinc blende (the real alloy is random)", "Capture at the (+1/0) level of Ni on a group-IV site, in several hosts"], "method": "Every value is calculated by DFT, and not measured, in our plane-wave PAW DFT code. Each is under its method's name: the screened hybrid HSE06; DD-r²SCAN, which is r²SCAN with a share of 1/ε∞ = 0.081 of unscreened exact exchange; the middle-range hybrid HISS; or plain r²SCAN, whose gap is too narrow. The cell has 216 sites, on r²SCAN's lattice, with a shifted 2×2×2 k-mesh and smooth cutoffs centred on 360 eV (HSE06 and HISS) and 480 eV (DD-r²SCAN and r²SCAN). The defect's runs and the band edges take large frozen cores for Ge. Each charge's start came from a search of many sites, shapes and spins in r²SCAN and HSE06. HSE06 relaxed those starts. To find two states that a downhill path joins, one charge's structure is then given the other charge and relaxed. Each method relaxed both states at those spins, and followed each along the line through the minima, with closed shells kept unpolarised. Lower electronic states were searched for at both minima's structures, and not at the other points. The points take a looser SCF tolerance than the default, which moved a test's energy by under 0.2 meV. Where the carrier leaves its orbital on the defect, the difference of the two curves is extended as a straight line. Levels have Kumagai and Oba's correction (Phys. Rev. B 89, 195205), and count from that method's own band edges. Cross-sections follow Alkauskas, Yan and Van de Walle (Phys. Rev. B 90, 075202), on each method's anharmonic curves. All take HSE06's electron–phonon coupling with the bands within 26 meV of the edge, uncorrected for the cell's charge, and a point charge's Sommerfeld factor at HSE06's harmonic mean mass. That analysis is by our own code. There is no spin–orbit coupling, dispersion term, vibrational entropy or narrowing of the gap by vibrations.", "lab_check": {"result": "This kind missed most of the marks that were set before it was compared with measurements. Only its levels passed. The figures are HSE06's, mostly for Si, Ge and GaN, and no gate oxide or silicon nitride was checked.", "levels": "Passed in HSE06 and DD-r²SCAN, and missed in the other two. 55 of 57 were found, and missed by 0.13 eV on average (10% of the gap), and by up to 0.67. DD-r²SCAN's missed by 0.13, HISS's by 0.18 and r²SCAN's by 0.28. Differences within a host missed by 0.14 eV, which is 90% of their mean size, though those over 0.2 eV had the right sign in 93% of pairs. The only three in oxides (Ga₂O₃ and ZnO) were all about 0.4 eV too shallow (34 to 71% of their depth). HSE06's gaps of GaN and AlN are 8% too narrow, and the other hybrids' 5 to 16% too wide. Oxides' gaps may be further off.", "relaxation_energies": "Missed. 20 were too large by 0.17 eV on average (53% of the measured mean), as an offset and not a factor, and the other hybrids' were larger still. In GaN about 0.07 eV of that comes from how the measured ones are defined. Changes within a host were good to 28%, and those over 0.1 eV had the right sign in 96% of pairs. Ten phonon energies were 37% too low, largely as they leave out the ions beyond the cell.", "light": "Missed. All 16 energies were too low, by 0.45 eV on average (17%; DD-r²SCAN's missed by 12% and HISS's by 11%) and by up to 1.3 in ZnO, though changes over 0.2 eV within a host all had the right sign. Ten widths in GaN were within 11% on average, but their order was unreliable.", "cross_sections": "Missed badly. 30 of 44 got a value. The 16 that release under three times their relaxation energy were off by a median factor of 10, and by up to 10⁵. The other 14 were off by a median factor of about 6,000, and by up to 10¹⁰ or more, nearly all too low, as were all 7 at attractive centres.", "barriers": "Missed. The cross-sections' own had a value for only 11, which missed by 0.02 eV on average, or as much as their size. Of the 16 classical barriers on the curves, 8 were under 0.1 eV, and the rest were 0.12 to 2.3 eV. So a high barrier or a small cross-section here doesn't show that the real capture is slow."}, "known_error": "A random sample, of 69 levels of 25 defects, was repeated in HSE06 in a cell about twice as large, at one k-point. In gaps over 2 eV the levels moved by 0.3% of the gap on average, the relaxation energies by 1.5% of their mean and the barriers by 5% of theirs. In narrower gaps those were 1.3%, 7% and 27%, the last mostly in a few cases. Cross-sections typically moved under twofold, but at worst by over 10⁵ (in Ge). By the later, fuller set of those repeats, about one in nine distances between the minima, and one in seven Huang–Rhys factors, moved by 10% or more. Searching 26 crossings in all coordinates changed their barriers by about 20% of their mean, and lowered 5 by over 0.1 eV. In a small cell, VASP's HSE06 repeated 172 sums of the two relaxation energies to 0.3% of their mean in the wider gaps, and to 0.5% in the narrower. In one more it ended in another electronic state, and was 55% higher. A barrier that rests on an extended curve is rough. Searching 47 defects again, with three times the random moves, found a state that was over 0.1 eV lower at 5 of their 154 stable charges (3%), all in oxides.", "definitions": "Q is the mass-weighted distance along the straight line from the higher charge's minimum (x = 0) to the lower's (x = 1). A charge's relaxation energy is its energy at the other's structure above its own minimum. Its phonon energy is from the cell's curvature along Q about that minimum, and its Huang–Rhys factor counts the phonons in its relaxation. A barrier on the curves is the least classical energy at which the two states meet, with the carrier at its band's edge. Tunnelling or a crossing off the line can make a real activation energy far lower, and a repulsive centre's field adds to it. Marcus's is (released − λ)²/4λ, for the mean relaxation energy λ, where the two are within twofold. A capture is inverted if it releases more than the final charge's relaxation energy. Light's energies are vertical ones, between the level and that band's edge. They're given where they lie in the gap and both charges keep the carrier on the defect, and don't show that it glows. A width is at half height, for a Gaussian. It takes one vibration along the line for all those in the cell, and so is narrower than they would give wherever soft and stiff ones both take part. A cross-section is for direct capture by many phonons alone, into one final structure, and is the coefficient over √(3kT/m), with the density-of-states mass. It leaves out capture through excited or hydrogen-like states, other vibrations, Auger capture and light, so a real one can be far larger. The carrier is taken to be in its band, though many oxides trap holes by themselves. A host's atom between the sites, with an empty site beside it, has sometimes just swung aside by about 1 Å, with its bonds whole. A small v is a vacancy.", "notes_with_values_in_HSE06_unless_they_name_another_method": ["Some of these results are doubtful; see the notes after them."], "band_gap_eV": {"HSE06": 1.09, "DD-r²SCAN": 1.1, "HISS": 1.35, "r²SCAN": 0.77}, "level_above_valence_band_eV": {"HSE06": 0.04, "DD-r²SCAN": 0.07, "HISS": 0.07, "r²SCAN": 0.05}, "distance_between_the_minima_u½Å": {"HSE06": 1.73, "DD-r²SCAN": 1.46, "HISS": 2.69, "r²SCAN": 1.35}, "longest_move_of_an_atom_Å": {"HSE06": 0.07, "DD-r²SCAN": 0.06, "HISS": 0.19, "r²SCAN": 0.06}, "states": [{"charge": 1, "net_spin_μB": 1, "structure_in_HSE06": "One Ni lies on a 4-fold site of Si, with 4 Ge at 2.34 Å.", "relaxation_is_a_rough_one_from_an_extended_curve_in": "HSE06", "relaxation_energy_eV": {"HSE06": 0.05, "DD-r²SCAN": 0.03, "HISS": 0.09, "r²SCAN": 0.03}, "phonon_energy_meV": {"HSE06": 13, "DD-r²SCAN": 12, "HISS": 14, "r²SCAN": 10}, "Huang_Rhys_factor": {"HSE06": 3.6, "DD-r²SCAN": 2.4, "HISS": 6.4, "r²SCAN": 2.6}}, {"charge": 0, "net_spin_μB": 2, "structure_in_HSE06": "One Ni lies on a 4-fold site of Si, with 4 Ge at 2.34 Å.", "relaxation_energy_eV": {"HSE06": 0.07, "DD-r²SCAN": 0.05, "HISS": 0.13, "r²SCAN": 0.03}, "phonon_energy_meV": {"HSE06": 14, "DD-r²SCAN": 14, "HISS": 13, "r²SCAN": 13}, "Huang_Rhys_factor": {"HSE06": 5.0, "DD-r²SCAN": 3.6, "HISS": 9.6, "r²SCAN": 2.6}}], "electron_capture": {"reaction": "Ni_Si(+1) + e⁻ → Ni_Si(0)", "centre": "attractive", "energy_released_eV": {"HSE06": 1.05, "DD-r²SCAN": 1.03, "HISS": 1.28, "r²SCAN": 0.73}, "barrier_rests_on_an_extended_curve_in": "HSE06, DD-r²SCAN and r²SCAN", "barrier_on_the_curves_eV": {"HSE06": "over 2.5", "DD-r²SCAN": "over 2.5", "HISS": "not found, as the level stops moving", "r²SCAN": "over 2.5"}, "Marcus's_barrier_eV": {"HSE06": "over 2.5", "DD-r²SCAN": "over 2.5", "HISS": "over 2.5", "r²SCAN": "over 2.5"}, "emitted_light_eV": {"HSE06": 0.98, "DD-r²SCAN": 0.98, "HISS": 1.15, "r²SCAN": 0.69}, "its_width_at_0_K_eV": {"HSE06": 0.08, "DD-r²SCAN": 0.07, "HISS": 0.08}, "absorbed_light_that_frees_the_carrier_eV": {"DD-r²SCAN": 1.06, "r²SCAN": 0.75}, "doubts_on_the_cross_section": "In HSE06 the capture releases over three times its relaxation energy, where one vibration gives far too little, and other routes usually take over. The coupling is that of one of several orbitals of nearly the same energy, so the carrier's own may differ. An attractive centre often captures much faster through its hydrogen-like states.", "direct_multiphonon_cross_section_at_300_K_cm²": {"HSE06": "under 1e-24", "DD-r²SCAN": "under 1e-24", "r²SCAN": "under 1e-24"}, "in_HSE06": {"coupling_eV_per_u½Å": 0.0048, "coupling_taken_at": "Ni_Si(+1)", "Sommerfeld_factor_at_300_K": 6.7}}, "hole_capture": {"reaction": "Ni_Si(0) + h⁺ → Ni_Si(+1)", "centre": "neutral", "energy_released_eV": {"HSE06": 0.04, "DD-r²SCAN": 0.07, "HISS": 0.07, "r²SCAN": 0.05}, "barrier_rests_on_an_extended_curve_in": "HSE06 and r²SCAN", "barrier_on_the_curves_eV": {"HSE06": 0.0, "DD-r²SCAN": "not found, as the level stops moving", "HISS": 0.0, "r²SCAN": 0.01}, "Marcus's_barrier_eV": {"HSE06": 0.0, "DD-r²SCAN": 0.0, "HISS": 0.0, "r²SCAN": 0.0}, "absorbed_light_that_frees_the_carrier_eV": {"HSE06": 0.11, "DD-r²SCAN": 0.12, "HISS": 0.2, "r²SCAN": 0.08}, "doubts_on_the_cross_section": "The coupling is that of one of several orbitals of nearly the same energy, so the carrier's own may differ.", "direct_multiphonon_cross_section_at_300_K_cm²": {"HSE06": 4.4e-14, "HISS": 8.6e-14, "r²SCAN": 5.8e-14}, "its_range_among_the_hybrids_in_decades": 0.3, "in_HSE06": {"coupling_eV_per_u½Å": 0.027, "coupling_taken_at": "Ni_Si(+1)", "Sommerfeld_factor_at_300_K": 1.0, "coefficient_at_300_K_cm³_per_s": 7.5e-07, "cross_section_cm²": {"150 K": 8.5e-14, "450 K": 2.9e-14}, "its_activation_energy_near_300_K_eV": -0.03}}, "agreement_between_methods": {"the_level_lies": {"in the gap's lower half": "HSE06, DD-r²SCAN, HISS and r²SCAN"}, "the_lower_barrier_on_the_curves_is": {"the hole's": "HSE06 and r²SCAN"}, "the_electron's_capture_is": {"inverted": "HSE06, DD-r²SCAN, HISS and r²SCAN"}, "the_hole's_capture_is": {"not inverted": "HSE06 and HISS", "inverted": "DD-r²SCAN and r²SCAN"}, "range_of_λ_among_the_hybrids_as_percent_of_its_mean": 96}, "atoms_in_HSE06": {"orbital_that_takes_the_carrier": "By Löwdin's projections at x = 0.5 and one k-point, which can make like atoms differ, it has 16% on Ge1 (mostly p), 10% on Ge4 (mostly p) and 7% on Ni1 (mostly d), and 20% on the half of the atoms that is furthest from the defect.", "bonds_and_near_distances_that_change_most_Å_from_+1_to_0": ["Si2–Ge2 2.437 → 2.419", "Si3–Ge3 2.436 → 2.420", "Ge1–Si1 2.436 → 2.420", "Ge2–Si4 2.404 → 2.388", "Si6–Ge4 2.404 → 2.388", "Si5–Ge3 2.404 → 2.388"], "columns": "atom | place at x = 0, in Å from the defect's middle | move to x = 1, in Å | moments at x = 0 and 1, in μB", "nearest_atoms": ["Ni1 | 0.00 0.00 0.00 | 0.00 0.00 0.00 | 0.69 0.98", "Ge1 | 1.32 -1.32 1.41 | 0.05 0.04 -0.03 | 0.05 0.11", "Ge2 | 1.32 1.32 -1.41 | 0.06 -0.03 0.03 | 0.05 0.11", "Ge3 | -1.32 1.32 1.41 | -0.05 -0.03 -0.03 | 0.05 0.11", "Ge4 | -1.32 -1.32 -1.41 | -0.05 0.04 0.03 | 0.05 0.11", "Si1 | 2.73 -2.73 -0.01 | 0.03 0.00 0.01 | 0.00 0.02", "Si2 | 2.73 2.73 0.01 | 0.03 0.01 -0.01 | 0.00 0.02", "Si3 | -2.73 2.73 -0.01 | -0.03 0.00 0.01 | 0.00 0.02", "Si4 | 2.77 -0.01 -2.79 | 0.03 0.01 -0.01 | 0.02 0.03", "Si5 | -2.77 -0.01 2.79 | -0.03 0.01 0.01 | 0.02 0.03", "Si6 | -2.77 0.01 -2.79 | -0.03 -0.01 -0.01 | 0.02 0.03"]}, "curves_in_HSE06": {"columns": "x | Q in u½Å | the cell's energy in eV above its own minimum, of Ni_Si(+1) | of Ni_Si(0). Brackets mark a point that the curve leaves out, as one charge's electrons are changing their state there or before it, and a dash one that wasn't obtained.", "points": ["-5.98 | -10.34 | 2.593 | –", "-4.41 | -7.61 | 1.398 | –", "-2.96 | -5.11 | 0.614 | –", "-1.61 | -2.77 | 0.172 | (0.223)", "0.00 | 0.00 | 0.000 | 0.071", "0.25 | 0.43 | 0.004 | 0.040", "0.50 | 0.86 | 0.013 | 0.018", "0.75 | 1.30 | 0.027 | 0.005", "1.00 | 1.73 | (0.042) | 0.000", "2.41 | 4.16 | (0.192) | 0.138", "3.94 | 6.81 | (0.550) | 0.582", "5.64 | 9.74 | – | 1.394", "7.41 | 12.80 | – | 2.606"]}, "host_crystal": {"primitive_cell_Å": ["2.7734 -2.7734 0.0000", "-2.7734 0.0000 -2.7734", "2.7734 2.7734 0.0000"], "supercell_matrix": [[3, 6, 3], [3, 0, 3], [3, 0, -3]], "nearest_image_Å": 16.6, "means_over_directions_in_HSE06": {"optical_permittivity": 12.37, "static_permittivity": 12.4}, "masses_of_one_band_and_valley_in_HSE06": {"electron": {"density_of_states": 0.33, "harmonic_mean": 0.26}, "hole": {"density_of_states": 0.46, "harmonic_mean": 0.16}}}, "notes_on_the_results": {"notes_with_values_in_HSE06_unless_they_name_another_method": ["The search for starts, in HSE06 or r²SCAN, met a state a little under its own lowest Ni_Si(0), at this charge or another, in which the host had rearranged further or another defect had formed. That state wasn't taken as a start.", "In the search for starts Ni_Si(0) had another spin within 0.1 eV, so its spin is undecided.", "In DD-r²SCAN the level stops moving along the line before it reaches the valence band. An excited state, which an extended curve may follow, or other motions could still take it there, so this doesn't show that holes are captured slowly.", "In HISS the level stops moving along the line before it reaches the conduction band. An excited state, which an extended curve may follow, or other motions could still take it there, so this doesn't show that electrons are captured slowly.", "In HISS a second electron changes its orbital between the two states, so a real capture probably passes through an excited state.", "In r²SCAN the curves leave out one or more points at or between the minima, from where the energy or slope breaks from their trend, so barriers beyond that are less sure."]}, "run_times": ["HSE06 relaxation and search for lower electronic states in our DFT code, 3 runs (216 atoms): 49 to 89 s each on one H200.", "HSE06 in our DFT code: both charges' relaxations, the points of both curves, and the searches for lower electronic states (216 atoms): 598 s on one H100.", "HSE06 relaxation of the perfect supercell, and band edges in the primitive cell, in our DFT code (216 atoms): 20 s on one H200.", "HSE06 electron–phonon couplings with the band edges in our DFT code (216 atoms): 428 s on one H200.", "DD-r²SCAN in our DFT code: both charges' relaxations, the points of both curves, and the searches for lower electronic states (216 atoms): 807 s on one H200.", "DD-r²SCAN relaxation of the perfect supercell, and band edges in the primitive cell, in our DFT code (216 atoms): 28 s on one H100.", "HISS in our DFT code: both charges' relaxations, the points of both curves, and the searches for lower electronic states (216 atoms): 1,176 s on one H200.", "HISS relaxation of the perfect supercell, and band edges in the primitive cell, in our DFT code (216 atoms): 24 s on one H200.", "r²SCAN in our DFT code: both charges' relaxations, the points of both curves, and the searches for lower electronic states (216 atoms): 4,306 s on 32 vCPUs (AMD EPYC).", "r²SCAN relaxation of the perfect supercell, and band edges in the primitive cell, in our DFT code (216 atoms): 160 s on 32 vCPUs (Intel Xeon)."]}